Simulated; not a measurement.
{"formula": "VRh2Pd", "space_group": "P4/mmm", "property": "altermagnetism and spin splitting", "method": {"name": "r²SCAN", "program": "dft", "known_error": "Its classing of a given order agreed with a second analysis for all 137 antiferromagnets in our tests, so it is as sure as the calculated order and structure."}, "notes": ["The remaining notes are on the crystal's structure and ground state.", "r²SCAN can give a metal moments that are too large, or that the real one lacks, and can choose the wrong order."], "values": {"is_altermagnet": false, "largest_spin_moment_within_a_sphere_μB": 0.88}, "structure": {"cell": {"a": 3.849, "c": 3.716}, "sites": [["V", "1a", 0, 0, 0], ["Rh", "2e", 0, 0.5, 0.5], ["Pd", "1c", 0.5, 0.5, 0]], "relaxed_in": "r²SCAN", "starting_structure": "a calculated one from the Alexandria database"}, "ground_state": {"method": "r²SCAN", "program": "dft", "energy_above_hull_meV_per_atom": 76, "magnetic_order": "antiferromagnetic"}, "notes_on_the_results": {"notes": ["In the calculated order, spins are opposed in all of the V–V pairs at 3.72 Å and in all at 3.85 Å. The real crystal's pattern can be another.", "It isn't an altermagnet, since a translation takes one spin's atoms to the other's, which makes the two spins' bands the same at every k-point. None of the orders that were searched is one."]}}